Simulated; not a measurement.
{"formula": "Na4WO5", "space_group": "P-1", "property": "spin–orbit splittings at the band edges", "method": {"name": "r²SCAN with spin–orbit coupling", "program": "our DFT code", "known_error": "In our tests on 11 semiconductors with no atom heavier than tellurium, r²SCAN's split-off energies were typically 5% under the measured ones (in Carrier and Wei, arXiv:cond-mat/0403409), while its gaps are usually too narrow, and its spin splittings have had only one test against measurement (Sakano et al., arXiv:1205.3005)."}, "notes": ["The bands, and so the gap, were made self-consistent with spin–orbit coupling, with no atom moved.", "The crystal has an inversion, which with time reversal keeps every level twofold, so no band's spins are split.", "Coordinates of k are in the reciprocal axes of the conventional cell.", "The remaining notes are on the crystal's structure and ground state.", "In a wide-gap oxide of Ti, V, Nb, Ta, Mo or W, the gap in r²SCAN is typically 0 to 15% below the measured edge of absorption, by our tests."], "structure": {"cell": {"a": 5.635, "b": 5.657, "c": 8.425, "alpha": 101.3, "beta": 109.23, "gamma": 102.13}, "sites": [["Na", "1a", 0, 0, 0], ["Na", "1g", 0, 0.5, 0.5], ["Na", "2i", 0.1947, 0.4873, 0.9042], ["Na", "2i", 0.1977, 0.0019, 0.3974], ["Na", "2i", 0.378, 0.49, 0.2918], ["W", "2i", 0.3974, 0.9978, 0.793], ["O", "2i", 0.0642, 0.7796, 0.7585], ["O", "2i", 0.2402, 0.2107, 0.6841], ["O", "2i", 0.2602, 0.7864, 0.1563], ["O", "2i", 0.4076, 0.7802, 0.5995], ["O", "2i", 0.4222, 0.1923, 0.0363]], "relaxed_in": "r²SCAN", "starting_structure": "a calculated one from the Materials Project"}, "values": {"r²SCAN_gap_without_the_coupling_eV": 3.93, "r²SCAN_gap_with_the_coupling_eV": 3.86, "valence_top_at": "near k = (0.29, −0.54, 0.25)", "conduction_bottom_at": "near k = (0.29, 0.42, −0.17)", "valence_spin_splitting_meV": 0, "valence_spin_splitting_coefficient_α_eV_Å": 0, "conduction_spin_splitting_meV": 0, "conduction_spin_splitting_coefficient_α_eV_Å": 0}, "ground_state": {"method": "r²SCAN", "program": "our DFT code", "energy_above_hull_meV_per_atom": 0, "magnetic_order": "none"}, "notes_on_the_results": {"notes": ["Without the coupling, neither edge is a threefold level that lies clear of the other bands, so no split-off energy is given.", "The remaining notes are on the crystal's structure and ground state.", "An estimate puts this formula's other structure higher. It rests on a stored DFT result in VASP's r²SCAN+rVV10, shifted by a fit to the scale of our DFT code's r²SCAN. Only the shift depends on a structure that a learned potential relaxed."]}, "run_times": {"this_property": ["Our DFT code, r²SCAN+SOC single point with band energies (20 atoms, 48 k-points, with a search for the band edges over many further k-points): 20 s on 16 vCPUs (AMD EPYC)."]}}